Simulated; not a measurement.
{"formula": "SrCaSiO4", "space_group": "P2_1/m", "property": "Bader charges", "method": {"name": "r²SCAN, with Bader's analysis of the density", "program": "our DFT code", "known_error": "In our tests on over 100 crystals, our DFT code's and VASP's mean charges of an element differed by 0.01 e in the median, and by about 0.3 e at most, in perchlorates, where our DFT code's match a calculation with all the electrons."}, "notes": ["A Bader charge is not an oxidation state: in a salt it's usually smaller, and in an alloy it also counts how the atoms share the space.", "Our own script averages the atoms' charges, and gives any maximum of the density on a bond between two like atoms of a non-metal or metalloid to those atoms.", "The remaining notes are on the crystal's structure and ground state.", "The gap in r²SCAN is typically 20 to 30% too narrow, by our tests."], "values": {"mean_charges_e": {"Sr": 1.66, "Ca": 1.59, "Si": 3.28, "O": -1.63}, "mean_basin_volumes_Å3": {"Sr": 17.2, "Ca": 11.7, "Si": 2.7, "O": 16.5}}, "structure": {"cell": {"a": 5.452, "b": 5.612, "c": 6.728, "beta": 108.6}, "sites": [["Sr", "2e", 0.2064, 0.25, 0.4281], ["Ca", "2e", 0.3057, 0.25, 0.9668], ["Si", "2e", 0.746, 0.25, 0.8111], ["O", "2e", 0.9177, 0.25, 0.0575], ["O", "2e", 0.9356, 0.25, 0.6655], ["O", "4f", 0.4523, 0.522, 0.2397]], "relaxed_in": "r²SCAN", "starting_structure": "a calculated one from the Alexandria database"}, "ground_state": {"method": "r²SCAN", "program": "our DFT code", "energy_above_hull_meV_per_atom": 48, "magnetic_order": "none"}, "notes_on_the_results": {"notes": ["The remaining notes are on the crystal's structure and ground state.", "Another structure of this formula, one from the Materials Project in space group Pna2_1, lies 44 meV per atom below the crystal."]}, "run_times": {"this_property": ["Our DFT code, r²SCAN single point with Bader charges (14 atoms, 192 k-points): 26 s on 4 vCPUs (AMD EPYC)."]}}